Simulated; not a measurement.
{"formula": "Ta3S2", "space_group": "Aem2", "property": "relaxed structure and formation energy", "method": {"name": "r²SCAN", "program": "dft", "known_error": "On compounds other than oxides and halides in our tests, it missed measured formation enthalpies by 0.06 eV per atom and volumes by 1.6% on average. Its competing phases and elements may have used any of our builds. Put on one zero, their energies agreed within 0.13 meV per atom in nine of ten, but about one magnetic run in fifty ended in another state."}, "notes": ["A learned potential took the relaxation's first steps, and DFT finished it. No distortion of lower symmetry was looked for, except any that an order of spins or orbitals brings, so the crystal may be unstable against one.", "The values with spin–orbit coupling rest on a further run, with no atom moved. All the others leave it out.", "The hull is built from a list of measured and predicted phases of these elements, in the same method. Most of those were relaxed by a learned potential and then loosely by DFT, which in a few left the potential's cell as it was.", "In our tests the cohesive energies of 22 transition metals missed by 0.4 eV per atom on average, and a compound carries its elements' errors in proportion.", "A label such as Ta1 counts that element's sites, in the structure's order.", "The formation energy is relative to bcc Ta and orthorhombic S₈.", "Our list of phases has no other structure of this formula, so none was compared."], "caution": "Some of these results are doubtful; see the notes after them.", "values": {"formation_energy_eV_per_atom": -0.88, "energy_above_hull_meV_per_atom": 0, "cohesive_energy_eV_per_atom": 6.84, "band_gap_eV": 0.0, "states_at_fermi_level_per_eV_per_atom": 0.07, "unenhanced_sommerfeld_coefficient_mJ_per_K2_per_mol_of_atoms": 0.17, "density_g_per_cm3": 11.0, "volume_Å3_per_atom": 18.33, "magnetic_order": "none", "formation_energy_with_spin_orbit_eV_per_atom": -0.881, "band_gap_with_spin_orbit_eV": 0.0, "states_at_fermi_level_with_spin_orbit_per_eV_per_atom": 0.07, "dimensions_of_bonding": 3, "is_polar": true, "nearest_neighbours_Å": {"Ta–S": 2.44, "Ta–Ta": 2.82}, "neighbours": {"Ta1": "12 Ta at 2.82 to 2.95 Å [icosahedron]", "Ta2": "2 S at 2.44 Å (141° apart) and 12 Ta at 2.92 to 3.68 Å", "Ta3": "4 S at 2.44 to 2.73 Å and 8 Ta at 2.93 to 3.31 Å", "Ta4": "3 S (1 at 2.44, 1 at 2.47 and 1 at 2.55 Å) and 9 Ta at 2.88 to 3.31 Å", "S1": "4 Ta at 2.44 to 2.73 Å", "S2": "4 Ta (2 at 2.44, 1 at 2.47 and 1 at 2.55 Å)"}, "lowest_mixture_of_other_formulas": [{"formula": "Ta2S", "space_group": "Pbcm", "share_of_atoms": 0.75, "formation_energy_eV_per_atom": -0.708, "structure_is_from": "the Materials Project"}, {"formula": "Ta2S3", "space_group": "P6_322", "share_of_atoms": 0.25, "formation_energy_eV_per_atom": -1.215, "structure_is_by_analogy": true}], "energy_above_that_mixture_meV_per_atom": -45}, "measured": ["Measured at an unlisted temperature: a = 7.478 Å, b = 17.222 Å and c = 5.605 Å (Kim et al., Inorganic Chemistry 30, 159, 1991; COD 4344349). The relaxed volume is 1.6% larger. In the measured cell, the relaxed fractional coordinates put every atom within 0.04 Å of its measured place.", "Measured: volume 18.05 Å³/atom (diffraction)."], "structure": {"cell": {"a": 7.497, "b": 17.327, "c": 5.645}, "sites": [["Ta", "4c", 0.0055, 0.25, 0], ["Ta", "4c", 0.3423, 0.25, 0.2669], ["Ta", "8d", 0.1045, 0.1082, 0.2517], ["Ta", "8d", 0.2802, 0.1669, 0.7445], ["S", "8d", 0.1717, 0.0412, 0.8773], ["S", "8d", 0.4155, 0.1172, 0.3749]], "relaxed_in": "r²SCAN", "before_relaxation": {"source": "a measured one from the Crystallography Open Database", "space_group": "Aem2", "cell": {"a": 7.478, "b": 17.222, "c": 5.605}, "sites": [["Ta", "4c", 0.0058, 0.25, 0], ["Ta", "4c", 0.3449, 0.25, 0.2654], ["Ta", "8d", 0.1046, 0.1073, 0.251], ["Ta", "8d", 0.281, 0.1662, 0.7448], ["S", "8d", 0.173, 0.0398, 0.8765], ["S", "8d", 0.4157, 0.1154, 0.3737]]}}, "notes_on_the_results": {"notes": ["The states at the Fermi level are averaged over about 0.1 eV. Its bands overlap so little that this average may be what gives it most of them, so they and the Sommerfeld coefficient are only rough.", "Through its 2 S, Ta2 shares corners with 6 Ta (Ta–S–Ta 77 to 79°). Through its 4 S, Ta3 shares an edge with 1 Ta, and corners with 10 Ta (Ta–S–Ta 77 to 146°). Through its 3 S, Ta4 shares corners with 9 Ta (Ta–S–Ta 77 to 146°).", "The relaxed crystal is itself among the listed phases, one from the Materials Project, and the Materials Project or the COD lists a sample in its space group.", "No lower state came from starting with parallel spins.", "It has no gap, as the valence and conduction bands overlap, by at least 0.05 eV.", "With spin–orbit coupling it has no gap, as the valence and conduction bands touch. Without it there is none, as they overlap by at least 0.05 eV.", "Its bands, in r²SCAN, touch or overlap only slightly, and that functional can close a real gap."]}, "run_times": {"relaxation_and_ground_state": ["r²SCAN single point, 5 runs (20 atoms): from 23 s (120 k-points, light settings) to 2.1 min (120 k-points, spin-polarised, light settings) on 4 vCPUs (Intel Xeon), summing to 6.0 min.", "r²SCAN relaxation (20 atoms, 135 k-points, 6 steps): 4 s on one H100 GPU.", "r²SCAN single point with band energies, 2 runs (20 atoms, 144 k-points): 22 s (bands at 116 k-points) and 74 s (bands at 370 k-points) on 16 vCPUs.", "r²SCAN single point with band energies, 2 runs (20 atoms, 144 k-points): 71 s (bands at 22 k-points) and 90 s (bands at 48 k-points) on 4 vCPUs (Intel Xeon 6975P-C).", "r²SCAN single point with density of states (20 atoms, 48 k-points, 384-point k-mesh for the density of states): 23 s on 16 vCPUs (AMD EPYC).", "r²SCAN+SOC single point with density of states (20 atoms, 48 k-points, 384-point k-mesh for the density of states): 5 s on one H100 GPU.", "r²SCAN+SOC single point with band energies (20 atoms, 48 k-points, bands at 11 k-points): 44 s on 16 vCPUs (Intel Xeon).", "Together these used 78 vCPU-minutes and 9 s of an H100."]}}